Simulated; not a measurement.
{"formula": "CsLaP4O12", "space_group": "P2_1", "property": "spin–orbit splittings at the band edges", "method": {"name": "r²SCAN with spin–orbit coupling", "program": "dft", "known_error": "In our tests on 11 semiconductors with no atom heavier than tellurium, r²SCAN's split-off energies were typically 5% under the measured ones (in Carrier and Wei, arXiv:cond-mat/0403409), while its gaps are usually too narrow, and its spin splittings have had only one test against measurement (Sakano et al., arXiv:1205.3005)."}, "notes": ["The bands, and so the gap, were made self-consistent with spin–orbit coupling, with no atom moved.", "Coordinates of k are in the reciprocal axes of the conventional cell.", "The remaining notes are on the crystal's structure and ground state.", "The gap in r²SCAN is typically 20 to 30% too narrow, by our tests."], "structure": {"cell": {"a": 7.262, "b": 9.34, "c": 8.883, "beta": 99.41}, "sites": [["Cs", "2a", 0.173, 0.0025, 0.1777], ["La", "2a", 0.2968, 0.837, 0.6973], ["P", "2a", 0.1479, 0.4621, 0.5441], ["P", "2a", 0.1956, 0.41, 0.2278], ["P", "2a", 0.4158, 0.6111, 0.072], ["P", "2a", 0.4392, 0.2299, 0.6267], ["O", "2a", 0.0038, 0.8674, 0.8161], ["O", "2a", 0.0355, 0.8883, 0.4897], ["O", "2a", 0.1591, 0.5979, 0.6316], ["O", "2a", 0.2281, 0.4917, 0.3893], ["O", "2a", 0.2291, 0.5382, 0.1157], ["O", "2a", 0.2926, 0.3546, 0.6406], ["O", "2a", 0.3445, 0.2999, 0.2312], ["O", "2a", 0.3458, 0.0893, 0.5931], ["O", "2a", 0.3557, 0.6826, 0.924], ["O", "2a", 0.424, 0.783, 0.4676], ["O", "2a", 0.427, 0.0068, 0.9102], ["O", "2a", 0.4559, 0.7346, 0.1984]], "relaxed_in": "r²SCAN", "starting_structure": "a measured one from the Crystallography Open Database"}, "values": {"r²SCAN_gap_without_the_coupling_eV": 6.07, "r²SCAN_gap_with_the_coupling_eV": 5.98, "valence_top_at": "near k = (0, 0.25, 0.5)", "conduction_bottom_at": "near k = (0.33, 0, 0)", "valence_spin_splitting_meV": 4, "conduction_spin_splitting_meV": 6, "conduction_spin_splitting_coefficient_α_eV_Å": "under 0.05"}, "ground_state": {"method": "r²SCAN", "program": "dft", "energy_above_hull_meV_per_atom": 0, "magnetic_order": "none"}, "notes_on_the_results": {"notes": ["Without the coupling, neither edge is a threefold level that lies clear of the other bands, so no split-off energy is given.", "Spins at the valence edge: the band's two branches lie 3.6 meV apart. The edge lies 0.168 Å⁻¹ from the zone-boundary point k = (0, 0, 0.5), where time reversal makes them meet, and 8.0 meV higher than the band there. That is more than the splitting, so the edge has been moved by something else, and no linear coefficient describes it.", "Spins at the conduction edge: the band's two branches lie 6.3 meV apart. The edge lies 0.146 Å⁻¹ from the zone-boundary point k = (0.5, 0, 0), where time reversal makes them meet, and 1.8 meV lower than the band there. Near that point they have no splitting that is linear in k, or one with a coefficient under 0.05 eV Å. The fit gives about 0.025, which is too small to be resolved here."]}, "run_times": {"this_property": ["r²SCAN+SOC single point with band energies (36 atoms, 16 k-points, with a search for the band edges over many further k-points): 4.0 min on 16 vCPUs (AMD EPYC)."]}}